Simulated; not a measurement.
{"formula": "NaZnAs", "space_group": "P4/nmm", "property": "Seebeck coefficient against doping and temperature", "of": {"carriers": "holes"}, "method": {"name": "Boltzmann equation at a constant relaxation time, on HSE06's bands with spin–orbit coupling", "program": "The DFT code and BoltzTraP2 26.3.1", "known_error": "In our tests on 16 doped crystals with gaps under 1 eV in r²SCAN, it missed 66 measured coefficients by 20 μV/K in the median, and nine in ten by under 70. Our tests had bands that were fitted to HSE06's levels at fewer k-points."}, "notes": ["Each mass is that of one parabolic band with as many holes and the same conductivity or Seebeck coefficient.", "The values without an axis are for grains of all orientations side by side.", "While one sign of carrier conducts, the coefficient depends on how the relaxation time changes with energy, and not on its length. The second set of values has scattering in proportion to the density of states, which in doped crystals missed measurements by more, nearly always falling short, and sometimes had the wrong sign.", "Doping only moves the Fermi level in the static crystal's bands, which is crude at 10²¹ per cm³. Phonon drag and polarons are left out, and whether the crystal can be so doped or so heated isn't calculated."], "values": {"net_doping_per_cm3": [1e+18, 1e+19, 1e+20, 1e+21], "seebeck_coefficient_microvolt_per_K": {"300 K": [449, 273, 152, 56], "600 K": [621, 425, 246, 98], "900 K": [688, 494, 302, 129]}, "seebeck_coefficient_with_scattering_by_density_of_states_microvolt_per_K": {"300 K": [317, 136, 54, 31], "600 K": [471, 279, 129, 67], "900 K": [516, 374, 200, 95]}, "seebeck_coefficient_by_axis_microvolt_per_K": {"a": {"300 K": [448, 272, 154, 58], "600 K": [623, 428, 249, 101], "900 K": [692, 497, 305, 131]}, "c": {"300 K": [462, 280, 138, 1], "600 K": [584, 388, 200, 22], "900 K": [616, 432, 237, 50]}}, "conductivity_over_relaxation_time_1e18_per_ohm_m_s": {"300 K": [0.072, 0.68, 6.0, 53], "600 K": [0.059, 0.59, 5.7, 51], "900 K": [0.055, 0.55, 5.4, 50]}, "conductivity_over_relaxation_time_by_axis_1e18_per_ohm_m_s": {"a": {"300 K": [0.1, 0.94, 8.3, 76], "600 K": [0.084, 0.83, 8.0, 75], "900 K": [0.078, 0.78, 7.7, 73]}, "c": {"300 K": [0.014, 0.14, 1.3, 5.6], "600 K": [0.011, 0.11, 0.98, 4.7], "900 K": [0.0079, 0.078, 0.73, 4.0]}}, "undoped_seebeck_coefficient_microvolt_per_K": {"600 K": -526, "900 K": -315}, "undoped_seebeck_coefficient_with_scattering_by_density_of_states_microvolt_per_K": {"600 K": -927, "900 K": -608}, "undoped_seebeck_coefficient_by_axis_microvolt_per_K": {"a": {"600 K": -421, "900 K": -254}, "c": {"600 K": -889, "900 K": -616}}, "undoped_conductivity_over_relaxation_time_1e18_per_ohm_m_s": {"600 K": 6.3e-05, "900 K": 0.0054}, "undoped_conductivity_over_relaxation_time_by_axis_1e18_per_ohm_m_s": {"a": {"600 K": 7.4e-05, "900 K": 0.0068}, "c": {"600 K": 4.3e-05, "900 K": 0.0027}}, "undoped_carriers_of_each_sign_per_cm3": {"600 K": 240000000000000.0, "900 K": 2.7e+16}, "fermi_level_below_the_valence_band_top_eV": {"300 K": [-0.06, 0.01, 0.1, 0.27], "600 K": [-0.2, -0.08, 0.05, 0.26], "900 K": [-0.38, -0.2, -0.01, 0.24]}, "conductivity_mass_in_electron_masses": {"300 K": [0.39, 0.42, 0.47, 0.54], "600 K": [0.48, 0.48, 0.5, 0.55], "900 K": [0.51, 0.52, 0.52, 0.57]}, "seebeck_mass_in_electron_masses": {"300 K": [0.71, 0.82, 1.3, 1.9], "600 K": [1.3, 1.4, 1.5, 1.8], "900 K": [1.5, 1.6, 1.6, 1.6]}, "highest_power_factor_over_relaxation_time_1e10_W_per_m_K2_s": {"300 K": 17, "600 K": 52, "900 K": 84}, "doping_at_that_power_factor_per_cm3": {"300 K": 5e+20, "600 K": 6e+20, "900 K": 7e+20}, "seebeck_coefficient_at_that_power_factor_microvolt_per_K": {"300 K": 80, "600 K": 125, "900 K": 150}, "with_a_coefficient_of_at_least_100_microvolt_per_K": {"highest_power_factor_over_relaxation_time_1e10_W_per_m_K2_s": {"300 K": 17}, "doping_at_that_power_factor_per_cm3": {"300 K": 3e+20}, "seebeck_coefficient_at_that_power_factor_microvolt_per_K": {"300 K": 101}}, "gap_of_these_bands_eV": 1.12}, "structure": {"origin_choice": 2, "cell": {"a": 4.141, "c": 7.053}, "sites": [["Na", "2c", 0.25, 0.25, 0.3512], ["Zn", "2a", 0.75, 0.25, 0], ["As", "2c", 0.25, 0.25, 0.7829]], "relaxed_in": "r²SCAN", "starting_structure": "a calculated one from the Materials Project"}, "ground_state": {"method": "r²SCAN", "program": "dft", "energy_above_hull_meV_per_atom": 0, "magnetic_order": "none"}, "notes_on_the_results": {"notes": ["HSE06's levels were calculated at every k-point. A rough fit to them, from r²SCAN's bands, served only to choose the first of those k-points.", "The bands have a gap of 1.12 eV, against a gap of 0.85 eV in r²SCAN with spin–orbit coupling.", "Within 0.3 eV of their top, the valence bands have maxima at Γ (one valley) and at Γ (one valley, 0.17 eV lower).", "The sums count the calculated bands' states within 1.2 eV of the band edges, with BoltzTraP2's limit on the Fermi function's argument (fd._FD_XMAX) set to 60. For the second set, our script finds the mean squared velocity at each energy in bins of 0.005 meV, on up to eight randomly shifted k-meshes.", "BoltzTraP2 interpolated the bands from 230 k-points that symmetry leaves distinct, and misses further points near the edges by about 1 meV. As a check, the sums were repeated with those further points in the interpolation, with other random shifts. That changes the given tables of Seebeck coefficients and conductivities by 1% or less, with a coefficient's size taken as at least 86 μV/K and at most 500.", "At 900 K and light doping, the undoped crystal's own electrons and holes shrink the second set's values. Those values then hang on the gap.", "The undoped values hang on the gap, and the coefficient above all on the assumption that electrons and holes have the same relaxation time. At 600 and 900 K they hold only for a perfect crystal, since a real one's defects can outnumber so few carriers. At 300 K so few carriers cross the gap that they aren't given.", "The highest power factor is sought among the dopings of 10¹⁷ to 10²¹ per cm³ that give the coefficient the carriers' own sign, and leave the Fermi level within 0.5 eV of the gap. At 300 K its coefficient is under 100 μV/K in size, so the carriers' own conduction of heat would leave a poor thermoelectric.", "The remaining notes are on the crystal's structure and ground state.", "At its size, the gap in r²SCAN is typically 20 to 40% too narrow, by our tests, and can be under half the real one."]}, "run_times": {"this_property": ["r²SCAN+SOC single point with band energies, 4 runs (6 atoms, 150 k-points): from 7 s (bands at 42 k-points) to 14 s (bands at 119 k-points) on 16 vCPUs (AMD EPYC), summing to 40 s.", "r²SCAN+SOC single point with band energies, 2 runs (6 atoms, 150 k-points): 12 s (bands at 10 k-points) and 15 s (bands at 12 k-points) on 4 vCPUs (AMD EPYC).", "Gaussian-process model of a hybrid's correction to the bands, 5 runs: 1 s each on 4 vCPUs (Intel Xeon), summing to 5 s.", "HSE06+SOC single point with band energies, 4 runs (6 atoms, 75 k-points, light settings): from 47 s to 54 s (both of those: bands at 12 k-points) on 16 vCPUs (AMD EPYC), summing to 3.4 min.", "HSE06+SOC single point with band energies, 4 runs (6 atoms, 75 k-points, light settings): from 77 s (bands at 2 k-points) to 10 min (bands at 130 k-points) on 16 vCPUs (Intel Xeon), summing to 21 min.", "BoltzTraP2, band interpolation and Boltzmann transport, 2 runs (6 atoms, 7 bands): 24 s (258 irreducible k-points) and 30 s (230 irreducible k-points) on 4 vCPUs (AMD EPYC).", "BoltzTraP2, band interpolation and search for valleys (6 atoms, 7 bands, 230 irreducible k-points): 15 s on 4 vCPUs (AMD EPYC).", "Together these used 6.7 vCPU-hours."]}}